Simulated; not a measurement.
{"series": "on α-cristobalite SiO₂(101) with 4.9 single silanols per nm²: first SiMe₃(NMe₂) binds at O–H and loses NMe₂ as HNMe₂; and in this step SiH₂L₂ displaces the grafted silyl group, which leaves with L", "what_changes": "the ligand L", "about": "These values are gathered from the members' own records, and the series may have further members that aren't given here. A pair of members is compared in the methods that have both. The methods disagree on it if two put it in opposite orders, each by more than any stated margin, and it's otherwise too close to tell if one is within that margin. Signs are counted likewise. A percentage is null where the mean size is within the margin. Agreement between methods doesn't show that they're right.", "quantities": [{"quantity": "the barrier from the lowest earlier minimum on the surface to the saddle, in eV", "methods_and_checks": [{"for": ["Cl"], "about": "Plane-wave PAW DFT on slabs in the DFT code, with no zero-point terms. A learned potential proposed the structures, r²SCAN+rVV10 converged them, and any other method is a single point on those. This sort of step hasn't been checked against measurements. Where 17 of our saddles' energies from the gas were set against experiments, mostly for small molecules on silicon and metals, r²SCAN+rVV10 was off by 0.38 eV on average (70% of their mean size), and too low in 16. On the same structures the error was 0.30 eV (55%) in rev-vdW-DF2, 0.28 eV (51%) in RPBE. RPBE has no dispersion term, so can put a state that dispersion binds, as it does a large adsorbed molecule, far too high. The methods' agreement is therefore also counted without it. A value “on a cluster” is a hybrid's on the slab, corrected to the named method on a cluster that is cut from it, and so isn't independent of that hybrid's."}, {"for": ["NEt₂"], "about": "Plane-wave PAW DFT on slabs in the DFT code, with no zero-point terms. A learned potential proposed the structures, r²SCAN+rVV10 converged them, and any other method is a single point on those. This sort of step hasn't been checked against measurements. Where 17 of our saddles' energies from the gas were set against experiments, mostly for small molecules on silicon and metals, r²SCAN+rVV10 was off by 0.38 eV on average (70% of their mean size), and too low in 16. On the same structures the error was 0.30 eV (55%) in rev-vdW-DF2, 0.28 eV (51%) in RPBE. RPBE has no dispersion term, so can put a state that dispersion binds, as it does a large adsorbed molecule, far too high. The methods' agreement is therefore also counted without it."}], "members": [{"member": "Cl", "note": "Its own record lists a doubt.", "r²SCAN+rVV10": 2.19, "CCSD(T) on a cluster": 2.43, "HSE06-D3(BJ)": 2.27, "rev-vdW-DF2": 2.14, "RPBE": 2.73, "ωB97M-V": 2.22}, {"member": "NEt₂", "note": "Its own record lists a doubt.", "r²SCAN+rVV10": 2.38, "HSE06-D3(BJ)": 2.5, "rev-vdW-DF2": 2.33, "RPBE": 2.92, "ωB97M-V": 2.26}], "agreement": {"margin": 0.03, "all methods but CCSD(T) on a cluster and RPBE": {"on_each_member's_sign": {"agree": 2, "disagree": 0}, "on_each_pair's_order": {"agree": 1, "disagree": 0}}, "all methods": {"on_each_member's_sign": {"agree": 2, "disagree": 0}, "on_each_pair's_order": {"agree": 1, "disagree": 0}}, "HSE06-D3(BJ) against r²SCAN+rVV10": {"on_each_member's_sign": {"agree": 2, "disagree": 0}, "on_each_pair's_order": {"agree": 1, "disagree": 0}, "mean_difference": 0.1, "mean_absolute_difference_as_percent_of_the_mean_size": 4.4, "mean_absolute_difference_in_changes_between_members_as_percent_of_their_mean_size": 21.1}, "rev-vdW-DF2 against r²SCAN+rVV10": {"on_each_member's_sign": {"agree": 2, "disagree": 0}, "on_each_pair's_order": {"agree": 1, "disagree": 0}, "mean_difference": -0.05, "mean_absolute_difference_as_percent_of_the_mean_size": 2.2, "mean_absolute_difference_in_changes_between_members_as_percent_of_their_mean_size": 0.0}, "ωB97M-V against r²SCAN+rVV10": {"on_each_member's_sign": {"agree": 2, "disagree": 0}, "on_each_pair's_order": {"agree": 1, "disagree": 0}, "mean_difference": -0.045, "mean_absolute_difference_as_percent_of_the_mean_size": 3.3, "mean_absolute_difference_in_changes_between_members_as_percent_of_their_mean_size": 78.9}, "RPBE against r²SCAN+rVV10": {"on_each_member's_sign": {"agree": 2, "disagree": 0}, "on_each_pair's_order": {"agree": 1, "disagree": 0}, "mean_difference": 0.54, "mean_absolute_difference_as_percent_of_the_mean_size": 23.6, "mean_absolute_difference_in_changes_between_members_as_percent_of_their_mean_size": 0.0}}}, {"quantity": "the largest rise on the whole way from the reactants to the products, any desorption included, in eV", "methods_and_checks": [{"for": ["Cl"], "about": "Plane-wave PAW DFT on slabs in the DFT code, with no zero-point terms. A learned potential proposed the structures, r²SCAN+rVV10 converged them, and any other method is a single point on those. This sort of step hasn't been checked against measurements. Where 17 of our saddles' energies from the gas were set against experiments, mostly for small molecules on silicon and metals, r²SCAN+rVV10 was off by 0.38 eV on average (70% of their mean size), and too low in 16. On the same structures the error was 0.30 eV (55%) in rev-vdW-DF2, 0.28 eV (51%) in RPBE. RPBE has no dispersion term, so can put a state that dispersion binds, as it does a large adsorbed molecule, far too high. The methods' agreement is therefore also counted without it. A value “on a cluster” is a hybrid's on the slab, corrected to the named method on a cluster that is cut from it, and so isn't independent of that hybrid's."}, {"for": ["NEt₂"], "about": "Plane-wave PAW DFT on slabs in the DFT code, with no zero-point terms. A learned potential proposed the structures, r²SCAN+rVV10 converged them, and any other method is a single point on those. This sort of step hasn't been checked against measurements. Where 17 of our saddles' energies from the gas were set against experiments, mostly for small molecules on silicon and metals, r²SCAN+rVV10 was off by 0.38 eV on average (70% of their mean size), and too low in 16. On the same structures the error was 0.30 eV (55%) in rev-vdW-DF2, 0.28 eV (51%) in RPBE. RPBE has no dispersion term, so can put a state that dispersion binds, as it does a large adsorbed molecule, far too high. The methods' agreement is therefore also counted without it."}], "members": [{"member": "Cl", "note": "Its own record lists a doubt.", "r²SCAN+rVV10": 2.19, "CCSD(T) on a cluster": 2.43, "HSE06-D3(BJ)": 2.27, "rev-vdW-DF2": 2.14, "RPBE": 2.95, "ωB97M-V": 2.22}, {"member": "NEt₂", "note": "Its own record lists a doubt.", "r²SCAN+rVV10": 2.38, "HSE06-D3(BJ)": 2.5, "rev-vdW-DF2": 2.33, "RPBE": 3.42, "ωB97M-V": 2.26}], "agreement": {"margin": 0.03, "all methods but CCSD(T) on a cluster and RPBE": {"on_each_member's_sign": {"agree": 2, "disagree": 0}, "on_each_pair's_order": {"agree": 1, "disagree": 0}}, "all methods": {"on_each_member's_sign": {"agree": 2, "disagree": 0}, "on_each_pair's_order": {"agree": 1, "disagree": 0}}, "HSE06-D3(BJ) against r²SCAN+rVV10": {"on_each_member's_sign": {"agree": 2, "disagree": 0}, "on_each_pair's_order": {"agree": 1, "disagree": 0}, "mean_difference": 0.1, "mean_absolute_difference_as_percent_of_the_mean_size": 4.4, "mean_absolute_difference_in_changes_between_members_as_percent_of_their_mean_size": 21.1}, "rev-vdW-DF2 against r²SCAN+rVV10": {"on_each_member's_sign": {"agree": 2, "disagree": 0}, "on_each_pair's_order": {"agree": 1, "disagree": 0}, "mean_difference": -0.05, "mean_absolute_difference_as_percent_of_the_mean_size": 2.2, "mean_absolute_difference_in_changes_between_members_as_percent_of_their_mean_size": 0.0}, "ωB97M-V against r²SCAN+rVV10": {"on_each_member's_sign": {"agree": 2, "disagree": 0}, "on_each_pair's_order": {"agree": 1, "disagree": 0}, "mean_difference": -0.045, "mean_absolute_difference_as_percent_of_the_mean_size": 3.3, "mean_absolute_difference_in_changes_between_members_as_percent_of_their_mean_size": 78.9}, "RPBE against r²SCAN+rVV10": {"on_each_member's_sign": {"agree": 2, "disagree": 0}, "on_each_pair's_order": {"agree": 1, "disagree": 0}, "mean_difference": 0.9, "mean_absolute_difference_as_percent_of_the_mean_size": 39.4, "mean_absolute_difference_in_changes_between_members_as_percent_of_their_mean_size": 147.4}}}, {"quantity": "the saddle's energy from the gas, in eV", "methods_and_checks": [{"for": ["Cl"], "about": "Plane-wave PAW DFT on slabs in the DFT code, with no zero-point terms. A learned potential proposed the structures, r²SCAN+rVV10 converged them, and any other method is a single point on those. This sort of step hasn't been checked against measurements. Where 17 of our saddles' energies from the gas were set against experiments, mostly for small molecules on silicon and metals, r²SCAN+rVV10 was off by 0.38 eV on average (70% of their mean size), and too low in 16. On the same structures the error was 0.30 eV (55%) in rev-vdW-DF2, 0.28 eV (51%) in RPBE. RPBE has no dispersion term, so can put a state that dispersion binds, as it does a large adsorbed molecule, far too high. The methods' agreement is therefore also counted without it. A value “on a cluster” is a hybrid's on the slab, corrected to the named method on a cluster that is cut from it, and so isn't independent of that hybrid's."}, {"for": ["NEt₂"], "about": "Plane-wave PAW DFT on slabs in the DFT code, with no zero-point terms. A learned potential proposed the structures, r²SCAN+rVV10 converged them, and any other method is a single point on those. This sort of step hasn't been checked against measurements. Where 17 of our saddles' energies from the gas were set against experiments, mostly for small molecules on silicon and metals, r²SCAN+rVV10 was off by 0.38 eV on average (70% of their mean size), and too low in 16. On the same structures the error was 0.30 eV (55%) in rev-vdW-DF2, 0.28 eV (51%) in RPBE. RPBE has no dispersion term, so can put a state that dispersion binds, as it does a large adsorbed molecule, far too high. The methods' agreement is therefore also counted without it."}], "members": [{"member": "Cl", "note": "Its own record lists a doubt.", "r²SCAN+rVV10": 1.76, "CCSD(T) on a cluster": 1.97, "HSE06-D3(BJ)": 1.75, "rev-vdW-DF2": 1.74, "RPBE": 2.95, "ωB97M-V": 1.75}, {"member": "NEt₂", "note": "Its own record lists a doubt.", "r²SCAN+rVV10": 1.36, "HSE06-D3(BJ)": 1.43, "rev-vdW-DF2": 1.41, "RPBE": 3.42, "ωB97M-V": 1.2}], "agreement": {"margin": 0.03, "all methods but CCSD(T) on a cluster and RPBE": {"on_each_member's_sign": {"agree": 2, "disagree": 0}, "on_each_pair's_order": {"agree": 1, "disagree": 0}}, "all methods": {"on_each_member's_sign": {"agree": 2, "disagree": 0}, "on_each_pair's_order": {"agree": 0, "disagree": 1}}, "HSE06-D3(BJ) against r²SCAN+rVV10": {"on_each_member's_sign": {"agree": 2, "disagree": 0}, "on_each_pair's_order": {"agree": 1, "disagree": 0}, "mean_difference": 0.03, "mean_absolute_difference_as_percent_of_the_mean_size": 2.6, "mean_absolute_difference_in_changes_between_members_as_percent_of_their_mean_size": 20.0}, "rev-vdW-DF2 against r²SCAN+rVV10": {"on_each_member's_sign": {"agree": 2, "disagree": 0}, "on_each_pair's_order": {"agree": 1, "disagree": 0}, "mean_difference": 0.015, "mean_absolute_difference_as_percent_of_the_mean_size": 2.2, "mean_absolute_difference_in_changes_between_members_as_percent_of_their_mean_size": 17.5}, "ωB97M-V against r²SCAN+rVV10": {"on_each_member's_sign": {"agree": 2, "disagree": 0}, "on_each_pair's_order": {"agree": 1, "disagree": 0}, "mean_difference": -0.085, "mean_absolute_difference_as_percent_of_the_mean_size": 5.4, "mean_absolute_difference_in_changes_between_members_as_percent_of_their_mean_size": 37.5}, "RPBE against r²SCAN+rVV10": {"on_each_member's_sign": {"agree": 2, "disagree": 0}, "on_each_pair's_order": {"agree": 0, "disagree": 1}, "mean_difference": 1.62, "mean_absolute_difference_as_percent_of_the_mean_size": 104.2, "mean_absolute_difference_in_changes_between_members_as_percent_of_their_mean_size": 217.5}}}, {"quantity": "the adsorption energy, in eV", "methods_and_checks": [{"for": ["Cl"], "about": "Plane-wave PAW DFT on slabs in the DFT code, with no zero-point terms. A learned potential proposed the structures, r²SCAN+rVV10 converged them, and any other method is a single point on those. This sort of step hasn't been checked against measurements. Where 17 of our saddles' energies from the gas were set against experiments, mostly for small molecules on silicon and metals, r²SCAN+rVV10 was off by 0.38 eV on average (70% of their mean size), and too low in 16. On the same structures the error was 0.30 eV (55%) in rev-vdW-DF2, 0.28 eV (51%) in RPBE. RPBE has no dispersion term, so can put a state that dispersion binds, as it does a large adsorbed molecule, far too high. The methods' agreement is therefore also counted without it. A value “on a cluster” is a hybrid's on the slab, corrected to the named method on a cluster that is cut from it, and so isn't independent of that hybrid's."}, {"for": ["NEt₂"], "about": "Plane-wave PAW DFT on slabs in the DFT code, with no zero-point terms. A learned potential proposed the structures, r²SCAN+rVV10 converged them, and any other method is a single point on those. This sort of step hasn't been checked against measurements. Where 17 of our saddles' energies from the gas were set against experiments, mostly for small molecules on silicon and metals, r²SCAN+rVV10 was off by 0.38 eV on average (70% of their mean size), and too low in 16. On the same structures the error was 0.30 eV (55%) in rev-vdW-DF2, 0.28 eV (51%) in RPBE. RPBE has no dispersion term, so can put a state that dispersion binds, as it does a large adsorbed molecule, far too high. The methods' agreement is therefore also counted without it."}], "members": [{"member": "Cl", "note": "Its own record lists a doubt.", "r²SCAN+rVV10": -0.43, "CCSD(T) on a cluster": -0.47, "HSE06-D3(BJ)": -0.53, "rev-vdW-DF2": -0.39, "RPBE": 0.23, "ωB97M-V": -0.47}, {"member": "NEt₂", "note": "Its own record lists a doubt.", "r²SCAN+rVV10": -1.02, "HSE06-D3(BJ)": -1.07, "rev-vdW-DF2": -0.92, "RPBE": 0.49, "ωB97M-V": -1.06}], "agreement": {"margin": 0.03, "all methods but CCSD(T) on a cluster and RPBE": {"on_each_member's_sign": {"agree": 2, "disagree": 0}, "on_each_pair's_order": {"agree": 1, "disagree": 0}}, "all methods": {"on_each_member's_sign": {"agree": 0, "disagree": 2}, "on_each_pair's_order": {"agree": 0, "disagree": 1}}, "HSE06-D3(BJ) against r²SCAN+rVV10": {"on_each_member's_sign": {"agree": 2, "disagree": 0}, "on_each_pair's_order": {"agree": 1, "disagree": 0}, "mean_difference": -0.075, "mean_absolute_difference_as_percent_of_the_mean_size": 10.3, "mean_absolute_difference_in_changes_between_members_as_percent_of_their_mean_size": 8.5}, "rev-vdW-DF2 against r²SCAN+rVV10": {"on_each_member's_sign": {"agree": 2, "disagree": 0}, "on_each_pair's_order": {"agree": 1, "disagree": 0}, "mean_difference": 0.07, "mean_absolute_difference_as_percent_of_the_mean_size": 9.7, "mean_absolute_difference_in_changes_between_members_as_percent_of_their_mean_size": 10.2}, "ωB97M-V against r²SCAN+rVV10": {"on_each_member's_sign": {"agree": 2, "disagree": 0}, "on_each_pair's_order": {"agree": 1, "disagree": 0}, "mean_difference": -0.04, "mean_absolute_difference_as_percent_of_the_mean_size": 5.5, "mean_absolute_difference_in_changes_between_members_as_percent_of_their_mean_size": 0.0}, "RPBE against r²SCAN+rVV10": {"on_each_member's_sign": {"agree": 0, "disagree": 2}, "on_each_pair's_order": {"agree": 0, "disagree": 1}, "mean_difference": 1.08, "mean_absolute_difference_as_percent_of_the_mean_size": 149.7, "mean_absolute_difference_in_changes_between_members_as_percent_of_their_mean_size": 144.1}}}, {"quantity": "the reaction energy, in eV", "methods_and_checks": [{"for": ["Cl"], "about": "Plane-wave PAW DFT on slabs in the DFT code, with no zero-point terms. A learned potential proposed the structures, r²SCAN+rVV10 converged them, and any other method is a single point on those. This sort of step hasn't been checked against measurements. Where 17 of our saddles' energies from the gas were set against experiments, mostly for small molecules on silicon and metals, r²SCAN+rVV10 was off by 0.38 eV on average (70% of their mean size), and too low in 16. On the same structures the error was 0.30 eV (55%) in rev-vdW-DF2, 0.28 eV (51%) in RPBE. RPBE has no dispersion term, so can put a state that dispersion binds, as it does a large adsorbed molecule, far too high. The methods' agreement is therefore also counted without it. A value “on a cluster” is a hybrid's on the slab, corrected to the named method on a cluster that is cut from it, and so isn't independent of that hybrid's."}, {"for": ["NEt₂"], "about": "Plane-wave PAW DFT on slabs in the DFT code, with no zero-point terms. A learned potential proposed the structures, r²SCAN+rVV10 converged them, and any other method is a single point on those. This sort of step hasn't been checked against measurements. Where 17 of our saddles' energies from the gas were set against experiments, mostly for small molecules on silicon and metals, r²SCAN+rVV10 was off by 0.38 eV on average (70% of their mean size), and too low in 16. On the same structures the error was 0.30 eV (55%) in rev-vdW-DF2, 0.28 eV (51%) in RPBE. RPBE has no dispersion term, so can put a state that dispersion binds, as it does a large adsorbed molecule, far too high. The methods' agreement is therefore also counted without it."}], "members": [{"member": "Cl", "note": "Its own record lists a doubt.", "r²SCAN+rVV10": -0.01, "HSE06-D3(BJ)": 0.0, "rev-vdW-DF2": 0.01, "RPBE": -0.18, "ωB97M-V": 0.0}, {"member": "NEt₂", "note": "Its own record lists a doubt.", "r²SCAN+rVV10": -0.06, "HSE06-D3(BJ)": 0.01, "rev-vdW-DF2": -0.04, "RPBE": 0.19, "ωB97M-V": -0.01}], "agreement": {"margin": 0.03, "all methods but RPBE": {"on_each_member's_sign": {"agree": 0, "disagree": 0, "too_close_to_tell": 2}, "on_each_pair's_order": {"agree": 0, "disagree": 0, "too_close_to_tell": 1}}, "all methods": {"on_each_member's_sign": {"agree": 0, "disagree": 1, "too_close_to_tell": 1}, "on_each_pair's_order": {"agree": 0, "disagree": 1}}, "HSE06-D3(BJ) against r²SCAN+rVV10": {"on_each_member's_sign": {"agree": 0, "disagree": 0, "too_close_to_tell": 2}, "on_each_pair's_order": {"agree": 0, "disagree": 0, "too_close_to_tell": 1}, "mean_difference": 0.04, "mean_absolute_difference_as_percent_of_the_mean_size": 114.3, "mean_absolute_difference_in_changes_between_members_as_percent_of_their_mean_size": 120.0}, "rev-vdW-DF2 against r²SCAN+rVV10": {"on_each_member's_sign": {"agree": 1, "disagree": 0, "too_close_to_tell": 1}, "on_each_pair's_order": {"agree": 1, "disagree": 0}, "mean_difference": 0.02, "mean_absolute_difference_as_percent_of_the_mean_size": 57.1, "mean_absolute_difference_in_changes_between_members_as_percent_of_their_mean_size": 0.0}, "ωB97M-V against r²SCAN+rVV10": {"on_each_member's_sign": {"agree": 0, "disagree": 0, "too_close_to_tell": 2}, "on_each_pair's_order": {"agree": 0, "disagree": 0, "too_close_to_tell": 1}, "mean_difference": 0.03, "mean_absolute_difference_as_percent_of_the_mean_size": 85.7, "mean_absolute_difference_in_changes_between_members_as_percent_of_their_mean_size": 80.0}, "RPBE against r²SCAN+rVV10": {"on_each_member's_sign": {"agree": 0, "disagree": 1, "too_close_to_tell": 1}, "on_each_pair's_order": {"agree": 0, "disagree": 1}, "mean_difference": 0.04, "mean_absolute_difference_as_percent_of_the_mean_size": 600.0, "mean_absolute_difference_in_changes_between_members_as_percent_of_their_mean_size": 840.0}}}]}